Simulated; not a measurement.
{"formula": "SrFe12O19", "space_group": "P6_3/mmc", "property": "relaxed structure and ground state", "method": {"name": "rVV10", "program": "VASP 6.6.1", "in_general": "The crystal is relaxed with density functional theory in VASP, a plane-wave PAW code, using rVV10, a nonlocal van der Waals functional, with spin. DFT starts from a learned potential's guess (PET-MAD or PET-OMat) where that lies near the starting structure, and from the starting structure too where the guess goes far. A few collinear magnetic orders are tried wherever a moment survives, and the relaxation keeps the starting symmetry unless such an order lowers it. All this is at 0 K, for perfectly ordered crystals, without zero-point energy, spin–orbit coupling or a Hubbard U. VASP gives the energies, forces and stresses, and our own optimiser moves the atoms and the cell, with the stress corrected for the finite cutoff.", "caveats": ["This functional's exchange is a GGA's, which makes a magnetic insulator's gap far too narrow, or closes it. In our test rev-vdW-DF2 gave NiCl₂ 1.0 eV, where HSE06 gave 4.2.", "The ground state's runs didn't search the filling of the open d or f shell, so a state of lower energy, perhaps with a gap, may have been missed."]}, "notes": ["This functional's exchange is a GGA's, which makes a magnetic insulator's gap far too narrow, or closes it. In our test rev-vdW-DF2 gave NiCl₂ 1.0 eV, where HSE06 gave 4.2."], "structure": {"cell": {"a": 5.717, "c": 22.46}, "sites": [["Sr", "2c", "1/3", "2/3", 0.25], ["Fe", "2a", 0, 0, 0], ["Fe", "2b", 0, 0, 0.25], ["Fe", "4f", "1/3", "2/3", 0.5257], ["Fe", "4f", "1/3", "2/3", 0.6923], ["Fe", "12k", 0.1659, 0.3318, 0.109], ["O", "4e", 0, 0, 0.1534], ["O", "4f", "1/3", "2/3", 0.0602], ["O", "6h", 0.8133, 0.6266, 0.25], ["O", "12k", 0.1511, 0.3022, 0.5553], ["O", "12k", 0.4952, 0.9904, 0.1526]], "relaxed_in": "rVV10", "starting_structure": "a measured one from the Crystallography Open Database", "before_relaxation": {"space_group": "P6_3/mmc", "cell": {"a": 5.886, "c": 23.054}, "sites": [["Sr", "2c", "1/3", "2/3", 0.25], ["Fe", "2a", 0, 0, 0], ["Fe", "2b", 0, 0, 0.25], ["Fe", "4f", "1/3", "2/3", 0.5258], ["Fe", "4f", "1/3", "2/3", 0.6902], ["Fe", "12k", 0.1674, 0.3348, 0.1091], ["O", "4e", 0, 0, 0.1527], ["O", "4f", "1/3", "2/3", 0.0602], ["O", "6h", 0.8185, 0.637, 0.25], ["O", "12k", 0.1596, 0.3192, 0.5553], ["O", "12k", 0.4871, 0.9742, 0.1533]]}}, "values": {"volume_Å3_per_atom": 9.93, "density_g_per_cm3": 5.55, "formation_energy_eV_per_atom": -1.558, "band_gap_eV": 0.0, "magnetic_order": "ferrimagnetic", "net_spin_moment_μB_per_formula_unit": 16.09, "largest_atomic_spin_moment_μB": 3.15}, "measured": ["Measured at 293 K: a = 5.886 Å and c = 23.054 Å (Lepoittevin, Journal of Solid State Chemistry, 2016; COD 1561394). The relaxed volume is 8.1% smaller. In the measured cell, the relaxed fractional coordinates put every atom within 0.09 Å of its measured place. One Fe atom's 6 nearest O in the measured crystal lie at a mean of 2.07 Å, and in the relaxed one the same atoms lie at a mean of 1.94 Å. Either the calculation or the measurement may be at fault, since published coordinates are often much less sure than the cell."], "notes_on_the_results": {"notes": ["Relaxed SrFe₁₂O₁₉: space group P6_3/mmc, 64 atoms in the primitive cell, 9.93 Å³ per atom, 5.55 g/cm³", "Neighbours: Sr has 12 O (6 at 2.71 and 6 at 2.87 Å) [SrO₁₂ anticuboctahedron]. Fe1, Fe4 and Fe5 have 6 O at 1.90 to 1.99 Å [FeO₆ octahedron, angles 80 to 100°]. Fe2 has 5 O (3 at 1.85 and 2 at 2.17 Å) [FeO₅ trigonal bipyramid]. Fe3 has 4 O (3 at 1.92 and 1 at 1.93 Å) [FeO₄ tetrahedron]. O1 has 4 Fe (3 at 1.92 and 1 at 2.17 Å). O2 and O4 have 4 Fe at 1.92 to 1.99 Å. O3 has 3 Fe (1 at 1.85 and 2 at 1.95 Å) and 2 Sr at 2.87 Å. O5 has 3 Fe (2 at 1.90 and 1 at 1.92 Å) and 1 Sr at 2.71 Å. The shortest Fe–Fe distance is 2.59 Å and Sr–Fe 3.30 Å.", "Formation energy: −1.558 eV per atom, from fcc Sr (space group Fm-3m), ferromagnetic bcc Fe (space group Im-3m) and O₂ molecules.", "Magnetism: undecided, since a doubled cell would be over our limit of 80 atoms, and so no order that alternates from cell to cell was tried. The results here are for the lowest order that was found without doubling the cell, which is ferrimagnetic, with a net moment of 16.09 μB per formula unit (μ₀M = 0.590 T). Spins are parallel out to 3.50 Å, and opposed in all of the Fe2–Fe4 pairs at 3.55 Å and in all of the Fe2–Fe5 pairs at 3.57 Å. The moments within atomic spheres, whose radii are about 0.4 of each atom's shortest bond and so grow with it, are Fe1 0.98, Fe2 −2.77, Fe3 3.15, Fe4 1.19, Fe5 1.06, O2 0.09, O3 −0.08, O4 0.10, O5 0.09 μB.", "This is the lowest state found from 19 collinear starts. On the structure relaxed from parallel spins, rougher runs with fewer k-points give the states these energies in meV per Fe, by the share of pairs that are opposed: this order (none of Fe1–Fe5 at 2.94 Å, none of Fe1–Fe3 at 3.35 Å, none of Fe4–Fe5 at 3.41 Å and all of Fe2–Fe4 at 3.55 Å), −9.4; none of Fe1–Fe5 at 2.94 Å, half of Fe1–Fe3 at 3.35 Å, none of Fe4–Fe5 at 3.41 Å and all of Fe2–Fe4 at 3.55 Å, −2.3; parallel, −2.1; none of Fe1–Fe5 at 2.94 Å, none of Fe1–Fe3 at 3.35 Å, all of Fe4–Fe5 at 3.41 Å and all of Fe2–Fe4 at 3.55 Å, 0. With the full k-points, this state lies 290 meV per Fe below parallel spins. The list leaves out further states, from +0.9 up.", "The Fe ions lie on a symmetry axis with their d level partly filled. Uniform strains that split it led to no clearly lower state, but no run started from a Jahn–Teller distortion that alternates from ion to ion. So rVV10 could have missed a gap that needs such a distortion, or an order of the orbitals or charges.", "Band gap (rVV10): none, so it is a metal. The density of states at the Fermi level, averaged over about 0.1 eV, is 0.85 per eV per atom. Its spin polarisation is 72%, in favour of the minority spin. It isn't a half-metal: the majority spin has a gap of 0.27 eV, but the Fermi level lies 0.16 eV above it."]}, "run_times": {"this_calculation": ["The learned potential PET-OMat, first guess at the structure, which DFT may not use (64 atoms): 16 s on 4 vCPUs (Intel Xeon).", "VASP, rVV10 single point, 30 runs (64 atoms): from 14 min (16 k-points, spin-polarised, light settings) to 9.1 h (50 k-points, spin-polarised, light settings) on 32 vCPUs, summing to 60 h.", "The learned potential PET-OMat, finite-difference Hessian to precondition DFT's relaxation, 7 runs (64 atoms): 13 to 26 s each on 4 vCPUs, summing to 2.7 min.", "VASP, rVV10 relaxation, 4 runs (64 atoms, spin-polarised): from 3.4 h (54 k-points, 3 steps) to 9.9 h (50 k-points, 11 steps) on 32 vCPUs, summing to 26 h.", "VASP, rVV10 relaxation, unfinished, 3 runs (64 atoms, spin-polarised): from 5.0 h (54 k-points) to 10 h (50 k-points) on 32 vCPUs, summing to 25 h.", "VASP, rVV10 relaxation, with its SCF unconverged (64 atoms, 50 k-points, spin-polarised): 8.5 h on 32 vCPUs (AMD EPYC).", "VASP, check of an input that wasn't run, unfinished: 1 s on 32 vCPUs (AMD EPYC).", "VASP, rVV10 single point with band energies (64 atoms, 98 k-points, bands at 76 k-points, spin-polarised): 9.8 h on 32 vCPUs (AMD EPYC).", "Together these used 4149 vCPU-hours."]}}